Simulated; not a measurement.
{"formula": "Ni3PdN", "space_group": "Cmmm", "property": "plasma frequency and Fermi velocity", "method": {"name": "r²SCAN", "program": "The DFT code and BoltzTraP2 26.3.1", "known_error": "In our tests on 28 metals, its plasma frequencies missed the measured ones by 13% in the median and were mostly too high, most of all in the magnets Fe and FeSn, at 1.7 and 2.6 times the measured."}, "notes": ["BoltzTraP2 interpolated the bands from 784 irreducible k-points. The sums over the Fermi surface are at 300 K, without spin–orbit coupling. The plasma frequency is Drude's, unscreened. All electrons are taken to have one mean free path λ, which isn't calculated. Correlations that make electrons heavier are left out.", "These are the figures of the magnetic order that is given, and can change much with that order."], "caution": "The crystal's structure or ground state is in some doubt; see the notes after the results.", "values": {"plasma_frequency_eV": 2.66, "rms_fermi_velocity_1e5_m_per_s": 1.73, "resistivity_times_mean_free_path_1e-16_ohm_m2": 13.6, "lowest_plasma_frequency_eV": 2.36, "highest_plasma_frequency_eV": 3.11, "resistivity_times_mean_free_path_along_best_axis_1e-16_ohm_m2": 10.5, "resistivity_times_mean_free_path_along_worst_axis_1e-16_ohm_m2": 16.5, "spin_polarisation_of_current_percent": 8}, "structure": {"cell": {"a": 5.338, "b": 10.858, "c": 3.694}, "sites": [["Ni", "4e", 0.25, 0.25, 0], ["Ni", "4g", 0.2442, 0, 0], ["Ni", "4j", 0, 0.1251, 0.5], ["Pd", "4j", 0, 0.3744, 0.5], ["N", "4i", 0, 0.1287, 0]], "relaxed_in": "r²SCAN", "starting_structure": "a calculated one from the Alexandria database"}, "ground_state": {"method": "r²SCAN", "program": "dft", "energy_above_hull_meV_per_atom": 42, "magnetic_order": "ferromagnetic"}, "notes_on_the_results": {"notes": ["The plasma frequency is 3.11 eV along c, 2.43 along a and 2.36 along b, with a root mean square of 2.66.", "The resistivity times λ is 10.5 × 10⁻¹⁶ Ω m² along c, 15.5 along a and 16.5 along b, with a harmonic mean of 13.6.", "The mean plasma frequency is 1.95 eV for the majority spin and 1.81 eV for the minority spin, which add in squares. In these sums the two spins have 0.30 and 0.66 states per eV and atom, with root-mean-square velocities of 2.27 and 1.42 × 10⁵ m/s. With one relaxation time, the current's spin polarisation is 8%, in favour of the majority spin.", "The remaining notes are on the crystal's structure and ground state.", "The crystal lies 42 meV per atom above another structure of this formula, one built by analogy with a form of Fe₃PdN, in space group Pm-3m.", "DFT often gives a metal weak moments that the real one lacks, so this one's may not be real."]}, "run_times": {"this_property": ["r²SCAN single point with band energies, 6 runs (10 atoms, 960 k-points, spin-polarised): from 28 s (bands at 115 k-points) to 52 s (bands at 320 k-points) on 16 vCPUs (Intel Xeon), summing to 4.2 min.", "BoltzTraP2, band interpolation and Boltzmann transport, 3 runs (10 atoms, 16 bands): from 6 s (115 irreducible k-points) to 8 s (784 irreducible k-points) on 4 vCPUs (AMD EPYC), summing to 21 s.", "Together these used 69 vCPU-minutes."]}}